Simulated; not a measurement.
{"formula": "Rb3Tl2I5", "space_group": "C2/m", "property": "point defect", "of": {"defect": "interstitial H"}, "method": {"name": "r²SCAN+rVV10 supercell at one k-point, searched from several starting structures in PBEsol, corrected for its size, and set against HSE06's band edges", "program": "VASP 6.6.1, with our DFT code for the band edges and the permittivity, and pydefect 0.10.1 for the correction", "known_error": "Hydrogen's levels were 0.07 eV from measured ones on average in eight semiconductors, though in wide gaps it came out deep where a shallow state is also seen, and localised holes were up to 0.8 eV too deep; formation energies were 0.5 eV off for Schottky and Frenkel pairs, nearly all in halides, and a like calculation of neutral oxygen vacancies was 0.8 eV off."}, "notes": ["Charges from +1 to −1 were calculated, in a supercell of 50 atoms whose images lie 12.4 Å apart. There, at one mean-value k-point, away from Γ, VASP relaxed twelve defect structures with PBEsol, and then, with r²SCAN+rVV10, the best at each charge that the defect held. A relaxation stops, often at its first step in the second functional, once it is predicted to gain under 4 meV more in the first or 8 meV in the second, and that gain is counted. One that runs out of steps may have up to 50 meV left. The size correction (after Kumagai and Oba) uses a static permittivity of 6.9 to 8.9 by axis.", "H₂ is taken as no richer than at 1000 K and 1 bar, and all else is at 0 K. Steam and hydrogen's other gaseous compounds are counted only as solids at 0 K, so in a crystal that hydrogen reduces easily the true formation energy is higher.", "The remaining notes are on the crystal's structure and ground state.", "Without spin–orbit coupling, the gap in r²SCAN+rVV10 of a halide of Tl or Pb is typically about 10% too narrow.", "With spin–orbit coupling a gap in r²SCAN+rVV10 is usually too narrow, so it needn't be nearer the real one than the gap without."], "caution": "Some of these results are doubtful; see the notes after them.", "structure": {"cell": {"a": 16.777, "b": 5.072, "c": 12.377, "beta": 119.38}, "sites": [["Rb", "2a", 0, 0, 0], ["Rb", "4i", 0.2038, 0, 0.7958], ["Tl", "4i", 0.4021, 0, 0.5961], ["I", "2c", 0, 0, 0.5], ["I", "4i", 0.1962, 0, 0.3111], ["I", "4i", 0.402, 0, 0.1075]], "relaxed_in": "r²SCAN+rVV10", "starting_structure": "a calculated one from the Alexandria database"}, "values": {"host_band_gap_eV": 3.81, "stable_charges": [1, 0, -1], "transition_levels": [{"charges": "+1/0", "above_valence_band_eV": 1.64, "below_conduction_band_eV": 2.17}, {"charges": "0/-1", "above_valence_band_eV": 1.8, "below_conduction_band_eV": 2.01, "kind": "hole localised at the defect"}], "formation_energy_with_fermi_level_at_valence_band_top_eV": {"+1": 0.68, "0": 2.32, "-1": 4.11}, "formation_energy_with_fermi_level_in_mid_gap_eV": 2.21, "growth_for_these_energies": {"favours_the_defect": "most", "chemical_potentials_from_elements_at_0_K_eV": {"H": -0.71}, "in_equilibrium_with": ["H₂ gas at 1000 K and 1 bar"]}, "unpaired_electrons": {"+1": 0, "0": 1, "-1": 0}, "capture_of_a_carrier": {"charge_before": 0, "captures": "electron", "zero_phonon_line_eV": 2.01, "relaxation_energy_eV": 0.99, "mean_phonon_energy_meV": 39, "huang_rhys_factor": null, "classical_barrier_to_nonradiative_capture_eV": 0.26, "emission_peak_if_radiative_eV": 1.02, "emission_width_at_300_K_eV": 0.58}}, "ground_state": {"method": "r²SCAN+rVV10", "program": "our DFT code", "energy_above_hull_meV_per_atom": 13, "magnetic_order": "none"}, "notes_on_the_results": {"notes": ["Aligned by the mean electrostatic potential, HSE06's valence-band top lies 0.22 eV below r²SCAN+rVV10's, and its conduction-band bottom 0.19 eV above r²SCAN+rVV10's, whose gap is 3.40 eV with the supercell's settings. These values leave out spin–orbit coupling, which narrows the ground state's gap by 0.44 eV. Unless it is said below, a deep level stays put while those edges move, so its depth changes by that edge's shift.", "At the level (0/−1) the hole is localised on and around one Tl (one with 1 H and 3 I neighbours). Its energy is taken from the orbital that it empties, in the distorted cell with that orbital filled, since r²SCAN would spread it out, and moves with the valence-band top from r²SCAN to HSE06.", "At a charge of +1, it has 2 I at 1.91 to 1.97 Å. At a charge of −1, it has 2 Tl at 2.17 Å and 2 Rb at 3.03 Å, and 2 Tl atoms have moved 0.7 Å towards it. At a charge of 0 the defect has the localised hole. 36% of its orbital is on one Tl, with 35% on one H nearby. The Tl's bond to H, of 2.19 Å, shortens by 0.24 Å, and its 3 bonds to I, of 3.44 to 3.55 Å, lengthen by between 0.01 and 0.15 Å. The Tl moves 0.27 Å relative to those neighbours.", "At a charge of 0 the defect can capture an electron from the conduction-band bottom, which frees 2.01 eV. The atoms then move, by 13.9 amu^½ Å in mass-weighted distance, and give 0.99 eV to phonons, so the emission peaks at 1.02 eV. Of that relaxation, 0.23 eV is the correction for the cell's size, mostly for the ions' polarisation beyond it. The motion and its forces are only those within the cell. By the forces that set off that motion, the phonons' mean energy is 39 meV, and so the Huang–Rhys factor is 26. That makes the band 0.46 eV wide at half its height in the cold, and 0.58 eV at 300 K. The two states' parabolas cross 0.26 eV up, which is the classical barrier to capture without light. Any error in HSE06's gap passes into these energies. Stiff modes rule the phonons' mean energy, and far softer ones the atoms' motion, so that Huang–Rhys factor can't be trusted. The electron is taken from its band's edge, though by this method it first traps itself in this crystal, by 0.31 eV, which would lower the zero-phonon line by as much. In our tests in GaN, this method's emission peaks were 0.15 to 0.9 eV too low.", "By this method a hole also traps itself in the perfect crystal, by 0.43 eV, so no more than the rest of its depth binds it to the defect.", "The charge 0 is stable by only 0.08 eV, which is within this method's error, so it may not be stable at all. Only its likeliest places were calculated, so a lower one may have been missed. Only the nearest neighbours are listed, so longer bonds may be left out. In such a compound of Tl, HSE06's gap may be too wide as well as too narrow, and the levels' depths err with it. The edges' error also passes into the formation energies of charged states, and of those with a shallow or localised carrier."]}, "run_times": {"this_property": ["Our DFT code, r²SCAN single point, 2 runs (10 atoms): 10 s (20 k-points) and 22 s (108 k-points) on 4 vCPUs (Intel Xeon).", "Our DFT code, r²SCAN single point with band energies (10 atoms, 20 k-points, bands at 62 k-points): 12 s on 16 vCPUs (Intel Xeon).", "Our DFT code, r²SCAN single point with band energies, 2 runs (10 atoms): 16 s (54 k-points, bands at 4 k-points) and 44 s (20 k-points, bands at 44 k-points) on 4 vCPUs (Intel Xeon).", "Our DFT code, HSE06 single point with band energies (10 atoms, 16 k-points, bands at 4 k-points): 77 s on 16 vCPUs (AMD EPYC).", "Our DFT code, r²SCAN DFPT Γ-point phonons, permittivity and Born charges with their ground state (10 atoms, 20 k-points, further k-points of its own for the field's response): 71 s on 16 vCPUs (Intel Xeon).", "pydefect, finite-size charge corrections, 19 runs: 2 to 6 s each on 4 vCPUs, summing to 52 s.", "Its runs, timed or not, include those on the perfect crystal, and any on an element, but not those behind its hull of competing phases."]}}